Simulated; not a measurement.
{"formula": "LaTiAs2", "space_group": "R-3m", "property": "optical response and colour of a metal", "method": {"name": "r²SCAN", "program": "dft", "known_error": "In our tests on 21 metals, its reflectance near 633 nm missed the measured one by 4 percentage points in the median, but by 19 to 28 in copper, TiN and AuAl₂, and in an earlier test by 38 in VN."}, "notes": ["The spectrum is that of independent particles, without local fields or spin–orbit coupling. The free electrons' damping isn't calculated, but taken as 0.1 eV. The transitions between bands are smeared by 0.1 eV, and their lifetimes, which would smooth peaks and dips, are left out.", "A reflectance is a flat surface's at normal incidence, and the colour is that of its mirror reflection in daylight. They and ε are means over polarisations. The film is free-standing and has that mean ε, and the sunlight is AM1.5G. The sphere is far smaller than the wavelength, and a value for a range is a mean over photon energy.", "These are the figures of the magnetic order that is given, and can change much with that order. The plasma energy and colour can be far off if the moments are false. r²SCAN misplaces the f levels of La, so the transitions from or to them are unreliable.", "The lowest plasmon is taken as the first energy at which ε₁ rises through zero with an ε₂ under 2, or under 5 if that zero is sharp. The strongest peak of energy loss can lie far higher. Over 8 eV ε₁ often grazes zero, so the plasmon can be many eV wide, and another zero could have counted. Its energy hasn't been tested against measurement."], "caution": "The crystal's structure or ground state is in some doubt; see the notes after the results.", "structure": {"cell": {"a": 3.991, "c": 19.745}, "sites": [["La", "3a", 0, 0, 0], ["Ti", "3b", 0, 0, 0.5], ["As", "6c", 0, 0, 0.2353]], "relaxed_in": "r²SCAN", "starting_structure": "a calculated one from the Alexandria database"}, "values": {"unscreened_plasma_energy_of_free_electrons_eV": 2.46, "least_unscreened_plasma_energy_over_polarisations_eV": 2.36, "polarisation_of_plasmon_and_onset": "none, as they are those of the mean ε", "lowest_plasmon_eV": 15.97, "interband_onset_eV": null, "reflectance_percent": {"450 nm": 44, "550 nm": 43, "633 nm": 43, "650 nm": 42}, "permittivity_at_633_nm": {"ε1": 9.7, "ε2": 14}, "interband_ε2": {"0.5 eV": 66, "0.75 eV": 16, "1 eV": 8.9, "1.25 eV": 9.3, "1.5 eV": 11, "2 eV": 15, "3 eV": 12, "5 eV": 9.9}, "colour_CIELAB": {"L*": 72, "a*": 0, "b*": -1, "C*": 1}, "sunlight_absorbed_by_an_opaque_piece_percent": 55, "daylight_through_a_10_nm_film_percent": 29, "width_of_hyperbolic_range_eV": 0.0, "absorption_of_a_small_sphere_in_water_um2_per_um3": {"400 to 700 nm": 13, "700 to 1350 nm": 7.1}, "mean_interband_ε2_from_800_to_2500_nm": 16}, "ground_state": {"method": "r²SCAN", "program": "dft", "energy_above_hull_meV_per_atom": 125, "magnetic_order": "antiferromagnetic", "kind_of_order_is_decided_in_this_method": false}, "notes_on_the_results": {"notes": ["The free electrons' plasma energy is 2.46 eV (2.5 across c and 2.4 along c). The mean ε₁ first rises through zero at 0.23 eV, but with an ε₂ of 106 that is too damped to count as a plasmon. The lowest zero that is sharp, or has little loss, is the plasmon at 15.97 eV.", "Up to 8 eV, the mean ε₂ of the transitions between bands has a local peak of 15 at 2.5 eV. It is already over 1 at 0.3 eV, the lowest energy that is looked at, so no onset is given. A clear window, in which it stays under 1 just above the plasmon, is looked for only where the plasmon lies under 5 eV.", "At 633 nm, depending on the polarisation, it reflects 44% across c and 41% along c, a contrast of 3 points.", "Between 0.5 and 5 eV, a small sphere of it in water absorbs with its most prominent peak at 0.95 eV, where its cross-section for each volume is 10 μm² per μm³ and ε is −0.67 + 7.0i for the polarisation that absorbs most. By 5 eV that cross-section has risen further, to 50. The sphere's plasmon needs ε₁ near −3.5 and a small ε₂.", "From 4.40 eV to 5.49 eV, ε₁ is negative for one polarisation and positive for another, and that is the widest of several such stretches. But to count as hyperbolic it has to be larger in size than ε₂ in both, and no such range is 0.05 eV wide. Within that stretch it comes nearest at 4.92 eV, where ε is −1.9 + 10i across c and 1.8 + 10i along c.", "The remaining notes are on the crystal's structure and ground state.", "The magnetic order is undecided, since the lowest states are too close to rank with confidence. DFT often gives a metal weak moments that the real one lacks, so this one's may not be real."]}, "run_times": {"this_property": ["r²SCAN single point with independent-particle optics (8 atoms, 1,352 k-points, 140 bands, k·p interpolation between the k-points, spin-polarised): 2.6 min on 16 vCPUs (Intel Xeon)."]}}